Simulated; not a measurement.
{"property": "capture of carriers at a defect's level", "host": "β-Ga₂O₃", "formula": "Ga2O3", "space_group": "C2/m", "defect": "Li on a site of Ga next to Sn on a site of Ga", "symbol": "Li_Ga–Sn_Ga", "level": "(+1/0)", "lies_on": "site 1 of Ga's 2 kinds (4 O at a mean 1.84 Å in the crystal) and site 2 of Ga's 2 kinds (6 O at a mean 2.00 Å in the crystal)", "method": "Every value is calculated by DFT, and not measured, in our plane-wave PAW DFT code. Each is under its method's name: the screened hybrid HSE06; DD-r²SCAN, which is r²SCAN with a share of 1/ε∞ = 0.265 of unscreened exact exchange; the middle-range hybrid HISS; or plain r²SCAN, whose gap is too narrow. The cell has 170 sites, on r²SCAN's lattice, with one mean-value k-point and smooth cutoffs centred on 510 eV (HSE06 and HISS) and 540 eV (DD-r²SCAN and r²SCAN). Each charge's start came from a search of many sites, shapes and spins in r²SCAN and HSE06, on an earlier build. HSE06 relaxed those starts. To find two states that a downhill path joins, one charge's structure is then given the other charge and relaxed. Each method relaxed both states at those spins, and followed each along the line through the minima, with closed shells kept unpolarised. Lower electronic states were searched for at both minima's structures, and not at the other points. The points take a looser SCF tolerance than the default, which moved a test's energy by under 0.2 meV. Where the carrier leaves its orbital on the defect, the difference of the two curves is extended as a straight line. Levels have Kumagai and Oba's correction (Phys. Rev. B 89, 195205), and count from that method's own band edges. The ions beyond the cell are added, as a second vibration that a point charge displaces, to the relaxation energies, Huang–Rhys factors, light, barriers and cross-sections. Cross-sections follow Alkauskas, Yan and Van de Walle (Phys. Rev. B 90, 075202), on each method's anharmonic curves. All take HSE06's electron–phonon coupling with the bands within 26 meV of the edge, uncorrected for the cell's charge, and a point charge's Sommerfeld factor at HSE06's harmonic mean mass. That analysis is by our own code. There is no spin–orbit coupling, dispersion term, vibrational entropy or narrowing of the gap by vibrations.", "lab_check": {"result": "This kind missed most of the marks that were set before it was compared with measurements. Only its levels passed. The figures are HSE06's, mostly for Si, Ge and GaN, and no gate oxide or silicon nitride was checked.", "levels": "Passed in HSE06 and DD-r²SCAN, and missed in the other two. 55 of 57 were found, and missed by 0.13 eV on average (10% of the gap), and by up to 0.67. DD-r²SCAN's missed by 0.13, HISS's by 0.18 and r²SCAN's by 0.28. Differences within a host missed by 0.14 eV, which is 90% of their mean size, though those over 0.2 eV had the right sign in 93% of pairs. The only three in oxides (Ga₂O₃ and ZnO) were all about 0.4 eV too shallow (34 to 71% of their depth). HSE06's gaps of GaN and AlN are 8% too narrow, and the other hybrids' 5 to 16% too wide. Oxides' gaps may be further off.", "relaxation_energies": "Missed. 20 were too large by 0.17 eV on average (53% of the measured mean), as an offset and not a factor, and the other hybrids' were larger still. In GaN about 0.07 eV of that comes from how the measured ones are defined. Changes within a host were good to 28%, and those over 0.1 eV had the right sign in 96% of pairs. Ten phonon energies were 37% too low, largely as they leave out the ions beyond the cell.", "light": "Missed. All 16 energies were too low, by 0.45 eV on average (17%; DD-r²SCAN's missed by 12% and HISS's by 11%) and by up to 1.3 in ZnO, though changes over 0.2 eV within a host all had the right sign. Ten widths in GaN were within 11% on average, but their order was unreliable.", "cross_sections": "Missed badly. 30 of 44 got a value. The 16 that release under three times their relaxation energy were off by a median factor of 10, and by up to 10⁵. The other 14 were off by a median factor of about 6,000, and by up to 10¹⁰ or more, nearly all too low, as were all 7 at attractive centres.", "barriers": "Missed. The cross-sections' own had a value for only 11, which missed by 0.02 eV on average, or as much as their size. Of the 16 classical barriers on the curves, 8 were under 0.1 eV, and the rest were 0.12 to 2.3 eV. So a high barrier or a small cross-section here doesn't show that the real capture is slow."}, "known_error": "A random sample, of 69 levels of 25 defects, was repeated in HSE06 in a cell about twice as large, at one k-point. In gaps over 2 eV the levels moved by 0.3% of the gap on average, the relaxation energies by 1.5% of their mean and the barriers by 5% of theirs. In narrower gaps those were 1.3%, 7% and 27%, the last mostly in a few cases. Cross-sections typically moved under twofold, but at worst by over 10⁵ (in Ge). By the later, fuller set of those repeats, about one in nine distances between the minima, and one in seven Huang–Rhys factors, moved by 10% or more. Searching 26 crossings in all coordinates changed their barriers by about 20% of their mean, and lowered 5 by over 0.1 eV. In a small cell, VASP's HSE06 repeated 172 sums of the two relaxation energies to 0.3% of their mean in the wider gaps, and to 0.5% in the narrower. In one more it ended in another electronic state, and was 55% higher. A barrier that rests on an extended curve is rough. Searching 61 defects again, with three times the random moves, found a lower state at 7 of their 183 stable charges (4%).", "definitions": "Q is the mass-weighted distance along the straight line from the higher charge's minimum (x = 0) to the lower's (x = 1). A charge's relaxation energy is its energy at the other's structure above its own minimum. Its phonon energy is from the cell's curvature along Q about that minimum, and its Huang–Rhys factor counts the phonons in its relaxation. A barrier on the curves is the least classical energy at which the two states meet, with the carrier at its band's edge. Tunnelling or a crossing off the line can make a real activation energy far lower, and a repulsive centre's field adds to it. Marcus's is (released − λ)²/4λ, for the mean relaxation energy λ, where the two are within twofold. A capture is inverted if it releases more than the final charge's relaxation energy. Light's energies are vertical ones, between the level and that band's edge. They're given where they lie in the gap and both charges keep the carrier on the defect, and don't show that it glows. A width is at half height, for a Gaussian. It takes one vibration along the line for all those in the cell, and so is narrower than they would give wherever soft and stiff ones both take part. A cross-section is for direct capture by many phonons alone, into one final structure, and is the coefficient over √(3kT/m), with the density-of-states mass. It leaves out capture through excited or hydrogen-like states, other vibrations, Auger capture and light, so a real one can be far larger. The carrier is taken to be in its band, though many oxides trap holes by themselves. A host's atom between the sites, with an empty site beside it, has sometimes just swung aside by about 1 Å, with its bonds whole. A small v is a vacancy.", "notes_with_values_in_HSE06_unless_they_name_another_method": ["In this host HSE06 traps a hole with no defect, about 0.24 eV from its band's edge. So a defect binds one only by as much as its level is deeper than that.", "Some of these results are doubtful; see the notes after them."], "band_gap_eV": {"HSE06": 4.21, "DD-r²SCAN": 5.54, "HISS": 5.39, "r²SCAN": 3.02}, "level_above_valence_band_eV": {"HSE06": 1.12, "DD-r²SCAN": 1.92, "HISS": 1.73, "r²SCAN": 0.35}, "distance_between_the_minima_u½Å": {"HSE06": 2.3, "DD-r²SCAN": 2.38, "HISS": 2.43, "r²SCAN": 2.19}, "longest_move_of_an_atom_Å": {"HSE06": 0.23, "DD-r²SCAN": 0.19, "HISS": 0.18, "r²SCAN": 0.17}, "part_of_each_relaxation_energy_from_ions_beyond_the_cell_eV": 0.3, "states": [{"charge": 1, "net_spin_μB": 2, "structure_in_HSE06": "One Li lies on a 4-fold site of Ga, with 4 O at 1.83 to 1.93 Å. One Sn lies on a 6-fold site of Ga, with 6 O at 2.01 to 2.12 Å. Those two atoms are 3.18 Å apart.", "relaxation_is_a_rough_one_from_an_extended_curve_in": "r²SCAN", "relaxation_energy_eV": {"HSE06": 1.04, "DD-r²SCAN": 1.28, "HISS": 1.36, "r²SCAN": 0.62}, "phonon_energy_meV": {"HSE06": 37, "DD-r²SCAN": 38, "HISS": 38, "r²SCAN": 27}, "Huang_Rhys_factor": {"HSE06": 24.0, "DD-r²SCAN": 30.0, "HISS": 32.0, "r²SCAN": 16.0}}, {"charge": 0, "net_spin_μB": 1, "structure_in_HSE06": "One Li lies on a 4-fold site of Ga, with 4 O at 1.83 to 1.95 Å. One Sn lies on a 6-fold site of Ga, with 6 O at 2.01 to 2.12 Å. Those two atoms are 3.25 Å apart.", "relaxation_energy_eV": {"HSE06": 1.24, "DD-r²SCAN": 1.45, "HISS": 1.5, "r²SCAN": 0.8}, "phonon_energy_meV": {"HSE06": 43, "DD-r²SCAN": 44, "HISS": 44, "r²SCAN": 29}, "Huang_Rhys_factor": {"HSE06": 26.0, "DD-r²SCAN": 30.0, "HISS": 31.0, "r²SCAN": 21.0}}], "electron_capture": {"reaction": "Li_Ga–Sn_Ga(+1) + e⁻ → Li_Ga–Sn_Ga(0)", "centre": "attractive", "energy_released_eV": {"HSE06": 3.09, "DD-r²SCAN": 3.62, "HISS": 3.66, "r²SCAN": 2.68}, "barrier_rests_on_an_extended_curve_in": "HSE06, DD-r²SCAN, HISS and r²SCAN", "Marcus's_barrier_eV": {"HSE06": 0.83, "DD-r²SCAN": 0.93, "HISS": 0.87, "r²SCAN": 1.35}, "emitted_light_eV": {"HSE06": 1.85, "DD-r²SCAN": 2.17, "HISS": 2.16, "r²SCAN": 1.87}, "its_width_at_0_K_eV": {"DD-r²SCAN": 0.62, "HISS": 0.63}, "absorbed_light_that_frees_the_carrier_eV": {"HSE06": 4.12, "DD-r²SCAN": 4.9, "HISS": 5.02}, "doubts_on_the_cross_section": "The coupling along the line is very weak, as it is where symmetry forbids it, so other vibrations, or a band just past the edge, may carry the capture. An attractive centre often captures much faster through its hydrogen-like states.", "direct_multiphonon_cross_section_at_300_K_cm²": {"HSE06": 1.2e-23, "DD-r²SCAN": "under 1e-24", "HISS": "under 1e-24", "r²SCAN": "under 1e-24"}, "in_HSE06": {"coupling_eV_per_u½Å": 0.0004, "coupling_taken_at": "Li_Ga–Sn_Ga(0)", "Sommerfeld_factor_at_300_K": 7.7, "coefficient_at_300_K_cm³_per_s": 2.7e-16, "cross_section_cm²": {"150 K": 1.6e-24, "450 K": 1e-22}, "its_activation_energy_near_300_K_eV": 0.12}}, "hole_capture": {"reaction": "Li_Ga–Sn_Ga(0) + h⁺ → Li_Ga–Sn_Ga(+1)", "centre": "neutral", "energy_released_eV": {"HSE06": 1.12, "DD-r²SCAN": 1.92, "HISS": 1.73, "r²SCAN": 0.35}, "barrier_rests_on_an_extended_curve_in": "HSE06, DD-r²SCAN, HISS and r²SCAN", "barrier_on_the_curves_eV": {"HSE06": 0.0, "HISS": 0.03, "r²SCAN": 0.04}, "Marcus's_barrier_eV": {"HSE06": 0.0, "DD-r²SCAN": 0.06, "HISS": 0.02, "r²SCAN": 0.05}, "emitted_light_eV": {"HSE06": 0.09, "DD-r²SCAN": 0.64, "HISS": 0.37}, "absorbed_light_that_frees_the_carrier_eV": {"HSE06": 2.36, "DD-r²SCAN": 3.37, "HISS": 3.23, "r²SCAN": 1.15}, "no_cross_section": "No usable electron–phonon coupling was obtained."}, "agreement_between_methods": {"the_level_lies": {"in the gap's lower half": "HSE06, DD-r²SCAN, HISS and r²SCAN"}, "the_lower_barrier_on_the_curves_is": {"the hole's": "HSE06, DD-r²SCAN, HISS and r²SCAN"}, "the_electron's_capture_is": {"inverted": "HSE06, DD-r²SCAN, HISS and r²SCAN"}, "the_hole's_capture_is": {"inverted": "HSE06, DD-r²SCAN and HISS", "not inverted": "r²SCAN"}, "range_of_λ_among_the_hybrids_as_percent_of_its_mean": 22}, "atoms_in_HSE06": {"orbital_that_takes_the_carrier": "By Löwdin's projections at x = 0.5 and one k-point, which can make like atoms differ, it has 71% on O3 (mostly p) and 10% on O10 (mostly p), and 2% on the half of the atoms that is furthest from the defect.", "bonds_and_near_distances_that_change_most_Å_from_+1_to_0": ["O3–Ga2 2.011 → 1.834", "Ga1–O3 1.894 → 1.780", "O3–Li1 1.929 → 1.829", "Ga2–O12 1.958 → 2.036", "Ga2–O11 2.061 → 2.122", "O2–Li1 1.889 → 1.945"], "columns": "atom | place at x = 0, in Å from the defect's middle | move to x = 1, in Å | moments at x = 0 and 1, in μB | Bader charges likewise", "nearest_atoms": ["Li1 | 1.56 0.00 -0.32 | 0.09 0.09 0.01 | 0.01 0.01 | 0.89 0.89", "Sn1 | -1.56 0.00 0.32 | 0.02 0.00 0.00 | 0.00 0.00 | 2.61 2.61", "O1 | 1.17 0.00 -2.10 | -0.02 -0.01 0.00 | 0.03 0.01 | -1.37 -1.37", "O2 | 0.30 0.00 1.09 | 0.01 -0.01 0.01 | 0.00 0.00 | -1.35 -1.35", "O3 | 2.65 1.54 0.08 | 0.06 0.00 -0.06 | 0.78 0.00 | -0.82 -1.37", "O4 | 2.65 -1.54 0.07 | 0.01 0.00 -0.01 | 0.79 0.80 | -0.81 -0.81", "O5 | -1.25 1.59 -0.88 | 0.01 0.00 -0.01 | 0.00 0.00 | -1.33 -1.33", "O6 | -1.25 -1.59 -0.89 | -0.01 -0.01 0.00 | 0.00 0.00 | -1.33 -1.33", "O7 | -3.55 0.00 -0.04 | 0.01 0.00 0.00 | 0.00 0.00 | -1.34 -1.34", "O8 | -1.77 -1.56 1.74 | -0.01 -0.01 -0.01 | 0.00 0.00 | -1.35 -1.35", "O9 | -1.78 1.56 1.74 | 0.01 0.00 -0.01 | 0.00 0.00 | -1.35 -1.35", "Ga1 | 1.60 3.07 -0.31 | 0.11 -0.09 0.01 | 0.01 0.00 | 1.98 1.97", "Ga2 | 4.64 1.52 0.33 | -0.12 0.01 -0.05 | 0.01 0.00 | 2.05 2.04", "O11 | 4.45 0.00 1.71 | -0.01 -0.03 0.01 | 0.00 0.00 | -1.34 -1.34", "O12 | 6.49 1.52 1.00 | -0.06 0.00 0.00 | 0.00 0.00 | -1.35 -1.34"]}, "curves_in_HSE06": {"columns": "x | Q in u½Å | the cell's energy in eV above its own minimum, of Li_Ga–Sn_Ga(+1) | of Li_Ga–Sn_Ga(0). Brackets mark a point that the curve leaves out, as one charge's electrons are changing their state there or before it, and a dash one that wasn't obtained.", "points": ["-1.72 | -3.95 | 2.607 | –", "-1.27 | -2.91 | 1.404 | –", "-0.83 | -1.92 | 0.602 | –", "-0.41 | -0.94 | 0.143 | (1.276)", "0.00 | 0.00 | 0.000 | (0.941)", "0.25 | 0.58 | 0.053 | 0.601", "0.50 | 1.15 | 0.208 | 0.274", "0.75 | 1.73 | 0.453 | 0.070", "1.00 | 2.30 | 0.741 | 0.000", "1.36 | 3.12 | (1.147) | 0.150", "1.71 | 3.93 | – | 0.616", "2.05 | 4.72 | – | 1.419", "2.39 | 5.51 | – | 2.625"]}, "host_crystal": {"primitive_cell_Å": ["0.0000 3.0398 0.0000", "-1.3888 0.0000 5.6410", "6.1283 -1.5199 0.0022"], "supercell_matrix": [[-2, -2, -1], [-4, 1, 0], [1, -1, -2]], "nearest_image_Å": 12.6, "means_over_directions_in_r²SCAN": {"optical_permittivity": 3.78, "static_permittivity": 11.0, "mean_longitudinal_optical_phonon_meV": 80}, "masses_of_one_band_and_valley_in_HSE06": {"electron": {"density_of_states": 0.27, "harmonic_mean": 0.27}, "hole": {"density_of_states": 3.7, "harmonic_mean": 3.6}}}, "notes_on_the_results": {"notes_with_values_in_HSE06_unless_they_name_another_method": ["This Li_Ga–Sn_Ga(0) lies 0.12 eV above the lowest that was found at that charge, which lies on site 2 of Ga's 2 kinds (6 O at a mean 2.00 Å in the crystal) and site 2 of Ga's 2 kinds (6 O at a mean 2.00 Å in the crystal). The level between the two charges' lowest states, which needs a change of site, is at 1.01 eV from the valence band's edge.", "In HSE06 and r²SCAN the carrier changes its orbital on the defect between the minima. The curves keep to one orbital, so barriers beyond that change are less sure."]}, "run_times": ["HSE06 relaxation and search for lower electronic states in our DFT code, 4 runs (170 atoms): 29 to 48 s each on one H100.", "HSE06 in our DFT code: both charges' relaxations, the points of both curves, and the searches for lower electronic states (170 atoms): 233 s on one H100.", "HSE06 relaxation of the perfect supercell, and band edges in the primitive cell, in our DFT code (170 atoms): 19 s on one H200.", "HSE06 electron–phonon couplings with the band edges in our DFT code (170 atoms): 226 s on one H100.", "DD-r²SCAN in our DFT code: both charges' relaxations, the points of both curves, and the searches for lower electronic states (170 atoms): 412 s on one H100.", "DD-r²SCAN relaxation of the perfect supercell, and band edges in the primitive cell, in our DFT code (170 atoms): 17 s on one H200.", "HISS in our DFT code: both charges' relaxations, the points of both curves, and the searches for lower electronic states (170 atoms): 422 s on one H100.", "HISS relaxation of the perfect supercell, and band edges in the primitive cell, in our DFT code (170 atoms): 51 s on one H200.", "r²SCAN in our DFT code: both charges' relaxations, the points of both curves, and the searches for lower electronic states (170 atoms): 1,392 s on 32 vCPUs (Intel Xeon 6975P-C).", "r²SCAN relaxation of the perfect supercell, and band edges in the primitive cell, in our DFT code (170 atoms): 20 s on 32 vCPUs (AMD EPYC)."]}